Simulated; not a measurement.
{"formula": "CaPtGaSn", "space_group": "Cmc2_1", "property": "orbital make-up of the electronic states", "method": {"name": "r²SCAN, with Löwdin's projections of the states", "program": "our DFT code", "known_error": "In our tests on 61 crystals, our DFT code and VASP agreed within 0.05 eV on a centre and 1 point on a share nine times in ten, but another choice of orbitals often changes a share by 10 to 60% of itself, and typically moves a centre by 0.1 eV, or by 0.3 for an early metal's d and 0.7 for a metal's p."}, "notes": ["Our DFT code projects the states on free atoms' orbitals, made orthogonal by Löwdin's method, and our own script averages over energy, so counts and shares are approximate.", "A shell's centre is the mean energy of the middle 80% of its filled states, over all its element's atoms, and its marks are the means around their 10% and 90% points. Its count includes its share of the bonds, so a formally empty shell has one too.", "Energies are from the Fermi level, and states are counted down to −12 eV, or −17 for Ga 4s, Ga 4p, Sn 5s and Sn 5p. A shell may have gaps between its marks, so its centre is a mean and needn't be a level. Weight in a distant band can pull a mark far out, and the centre too.", "Densities of states are of both spins, and are converged to about 5%, except beside narrow peaks and in dips. Those at the Fermi level are averaged over about 0.1 eV, so beside a steep edge they take in its tail.", "The rest of the states lies in shells that aren't named, such as most elements' outer s, or in no orbital, as between the atoms. Most metals' empty p shells aren't projected on, so their neighbours' counts and shares take in part of that weight.", "The empty d shell of Ca is projected on for the shares, and not for the counts.", "The d shell of Ca is wide enough to take in part of the neighbours' states, so its weight at the Fermi level can be too high.", "These states are calculated without spin–orbit coupling, which would split Pt 5d and Sn 5p."], "values": {"filled_shells": {"Pt 5d": {"electrons_per_atom": 9.1, "centre_eV": -3.72, "lower_mark_eV": -5.3, "upper_mark_eV": -2.2}, "Ga 4s": {"electrons_per_atom": 1.3, "centre_eV": -6.46, "lower_mark_eV": -9.5, "upper_mark_eV": -1.6}, "Ga 4p": {"electrons_per_atom": 2.4, "centre_eV": -3.23, "lower_mark_eV": -7.7, "upper_mark_eV": -0.6}, "Sn 5s": {"electrons_per_atom": 1.4, "centre_eV": -7.71, "lower_mark_eV": -9.9, "upper_mark_eV": -2.5}, "Sn 5p": {"electrons_per_atom": 3.0, "centre_eV": -3.22, "lower_mark_eV": -6.8, "upper_mark_eV": -0.7}}, "states_at_the_fermi_level_per_eV_per_atom": 0.27, "mean_states_per_eV_per_atom_in_ranges_from_the_fermi_level": {"−1.5 to 0 eV": 0.42, "−0.3 to 0 eV": 0.32, "0 to 0.3 eV": 0.26, "0 to 1.5 eV": 0.3}, "shares_at_the_fermi_level_percent": {"Sn 5p": 24, "Ca 3d": 22, "Ga 4p": 22, "Pt 5d": 15, "Ga 4s": 6, "Sn 5s": 3, "the rest": 9}, "states_at_the_fermi_level_per_eV_per_atom_of_its_element": {"Ca 3d": 0.24, "Pt 5d": 0.15, "Ga 4s": 0.065, "Ga 4p": 0.23, "Sn 5s": 0.032, "Sn 5p": 0.25}}, "structure": {"cell": {"a": 4.38, "b": 10.661, "c": 7.125}, "sites": [["Ca", "4a", 0, 0.0751, 0], ["Pt", "4a", 0, 0.2079, 0.4768], ["Ga", "4a", 0, 0.3465, 0.7826], ["Sn", "4a", 0, 0.3697, 0.1815]], "relaxed_in": "r²SCAN", "starting_structure": "a calculated one from the Open Quantum Materials Database"}, "ground_state": {"method": "r²SCAN", "program": "our DFT code", "energy_above_hull_meV_per_atom": 0, "magnetic_order": "none"}, "notes_on_the_results": {"notes": ["Within 1.5 eV of the Fermi level the density of states, per eV and atom and averaged over about 0.1 eV, is highest (0.64) at the lower end of that range. Within 1.5 eV of the Fermi level it is lowest (0.25) at +0.10 eV."]}, "run_times": {"this_property": ["Our DFT code, r²SCAN single point with density of states, 2 runs (8 atoms, 405 k-points, 2,304-point k-mesh for the density of states): 40 to 42 s each on 16 vCPUs (AMD EPYC).", "Of these, the runs added for the analysis of the shells (methods run: r²SCAN) used 11 vCPU-minutes.", "Of these, the runs added for the analysis of the Fermi level (methods run: r²SCAN) used 11 vCPU-minutes.", "A calculation may also rest on runs that weren't added for it."]}}